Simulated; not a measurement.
{"formula": "La5Ru", "space_group": "C2/m", "property": "Mössbauer parameters", "of": {"nucleus": "99Ru"}, "method": {"name": "r²SCAN", "program": "dft", "known_error": "These runs use the DFT code's usual PAW data, as the ground state did."}, "notes": ["The parameters are for atoms at rest. Velocities are for the γ ray of 89.4 keV. The coupling is eQVzz, for the excited level's tabulated quadrupole moment Q of +231 mb (Stone, IAEA, INDC(NDS)-0833, 2021).", "The hyperfine field rests on the calculated magnetic order, leaves out its orbital and dipolar parts, which can be as large, and isn't given as a value. In our tests on two oxides, with parallel spins, it was 0.9 and 2.9 times the measured one.", "The isomer shift is against Ru metal, from the density at the nucleus by a straight line that is fitted to the measured shifts of 11 sites. Four of those are complex ions, which we calculated in salts of our own choice. We haven't compared this nucleus's calculated couplings with measured ones.", "The gradients are those of the magnetic state, whose order, uneven filling of the orbitals or slight distortion can give a site a gradient or an asymmetry that the structure's symmetry forbids."], "caution": "The crystal's structure or ground state is in some doubt; see the notes after the results.", "values": {"sites": {"Ru": {"isomer_shift_mm_per_s": -0.04, "quadrupole_coupling_mm_per_s": -1.36, "Vzz_1e21_V_per_m2": -17.6, "asymmetry": 0.18, "Vzz_axis": "at 88° to its shortest bond (to La)", "contact_hyperfine_field_T": null}}}, "structure": {"cell": {"a": 12.439, "b": 3.901, "c": 8.547, "beta": 106.38}, "sites": [["La", "2a", 0, 0, 0], ["La", "4i", 0.3191, 0, 0.1799], ["La", "4i", 0.3856, 0, 0.611], ["Ru", "2c", 0, 0, 0.5]], "relaxed_in": "r²SCAN", "starting_structure": "a calculated one from the Alexandria database"}, "ground_state": {"method": "r²SCAN", "program": "dft", "energy_above_hull_meV_per_atom": 95, "magnetic_order": "antiferromagnetic"}, "notes_on_the_results": {"notes": ["At Ru the calculation gives a contact hyperfine field of zero.", "The remaining notes are on the crystal's structure and ground state.", "Only some starts reach its moments, and DFT often gives such a metal moments that the real one lacks, so this one's may not be real."]}, "run_times": {"this_property": ["r²SCAN single point with electric field gradients (6 atoms, 2,304 k-points, spin-polarised): 13 min on 16 vCPUs (Intel Xeon).", "r²SCAN single point with electric field gradients on a coarser k-mesh as a check (6 atoms, 960 k-points, spin-polarised): 11 min on 16 vCPUs (Intel Xeon).", "Together these used 6.2 vCPU-hours."]}}